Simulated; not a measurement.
{"formula": "Mg5MnO6", "space_group": "C2/m", "property": "effective masses", "method": {"name": "r²SCAN+U without spin–orbit coupling or phonons, as the bare bands' conductivity masses, averaged over each edge's carriers at 300 K", "program": "The DFT code and BoltzTraP2 26.3.1"}, "notes": ["A carrier's mass is the harmonic mean over directions.", "The distance to the next band is the least at one k-point, among the states within 0.1 eV of the edge.", "The moments are held in their order, which a real crystal may have lost at 300 K. Another order, even of nearly the same energy, can halve or double a heavy mass.", "Values are capped at 50 mₑ. A heavier mass is only rough, and the interpolation's noise can make it far too light.", "These masses can depend strongly on the U, and with the same U two codes differed by a quarter in one of our tests. Real carriers in such a crystal may hop as small polarons, which are left out.", "The remaining notes are on the crystal's structure and ground state.", "In our tests on oxides of divalent Mn or Ni, the gap in r²SCAN with a U was mostly too narrow, by up to 1.8 eV.", "r²SCAN+U can choose the wrong magnetic order, or give one to a crystal that really has none."], "caution": "Some of these results are doubtful; see the notes after them.", "structure": {"cell": {"a": 5.209, "b": 9.019, "c": 5.207, "beta": 109.53}, "sites": [["Mg", "2a", 0, 0, 0], ["Mg", "4g", 0, 0.3334, 0], ["Mg", "4h", 0, 0.167, 0.5], ["Mn", "2d", 0, 0.5, 0.5], ["O", "4i", 0.2433, 0, 0.7576], ["O", "8j", 0.244, 0.1712, 0.2464]], "relaxed_in": "r²SCAN+U (U = 1.7 eV on Mn)", "starting_structure": "a calculated one from the Alexandria database"}, "values": {"electron_mass_mₑ": 0.37, "electron_masses_by_direction_mₑ": {"along b": 0.36, "across that direction": 0.37}, "electron_density_of_states_mass_mₑ": 0.36, "effective_density_of_conduction_states_at_300_K_per_cm3": 5.5e+18, "distance_to_the_next_conduction_band_of_its_spin_eV": 1.22, "hole_mass_mₑ": 18, "hole_masses_by_direction_mₑ": {"along b": 7.5, "at 7° from a": 40, "at 7° from the normal to the ab plane": "over 50"}, "hole_density_of_states_mass_mₑ": 22, "effective_density_of_valence_states_at_300_K_per_cm3": 2.5e+21, "distance_to_the_next_valence_band_of_its_spin_eV": 0.0}, "ground_state": {"method": "r²SCAN+U", "program": "dft", "energy_above_hull_meV_per_atom": 16, "magnetic_order": "antiferromagnetic"}, "notes_on_the_results": {"notes": ["Holes: 7.48 mₑ along b, 39.8 at 7° from a and 200 at 7° from the normal to the ab plane, with a harmonic mean of 18.3. Their density-of-states mass, with all bands and valleys, is 21.8 mₑ. At the edge's own wavevector, the next band of its spin lies 0.08 eV lower. Among the states within 0.1 eV of the edge, that vertical distance falls to zero.", "The magnetic cell is twice as large as the crystal's primitive cell. That folds the bands, so the next band can be the same one, brought from another wavevector."], "on_the_method": {"known_error": "We have no test on magnets or on bands as narrow as its holes', whose masses depend strongly on the functional and the U, and whose real carriers often hop as small polarons."}}, "run_times": {"this_property": ["r²SCAN+U single point with band energies, 7 runs (24 atoms, 144 k-points, spin-polarised): from 11 s (bands at 5 k-points) to 44 s (bands at 320 k-points) on 16 vCPUs (AMD EPYC), summing to 3.1 min.", "BoltzTraP2, band interpolation and Boltzmann transport (24 atoms, 6 bands, 396 irreducible k-points): 27 s on 4 vCPUs (Intel Xeon).", "Together these used 52 vCPU-minutes."]}}